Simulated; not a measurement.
{"formula": "Ca2PtH4", "space_group": "Pmmn", "property": "band gap under pressure", "method": {"name": "r²SCAN, from cells of slightly less and more volume with the shape and atoms relaxed, at 0 K", "program": "dft", "known_error": "In our tests of r²SCAN on nine mostly stiff crystals without moments, the gap's dE/d ln V was on average 1.0 eV from the measured one and its dE/dP 7 meV per GPa, though a soft crystal's error per GPa can be many times that."}, "notes": ["The slopes leave out spin–orbit coupling, which can change them.", "The remaining notes are on the crystal's structure and ground state.", "The gap in r²SCAN is typically 20 to 30% too narrow, by our tests."], "caution": "Some of these results are doubtful; see the notes after them.", "values": {"gap_slope_with_pressure_meV_per_GPa": -9.1, "gap_slope_with_log_volume_eV": 0.45, "least_direct_gap_slope_with_log_volume_eV": 0.59, "hydrostatic_bulk_modulus_GPa": 49.0}, "structure": {"origin_choice": 2, "cell": {"a": 5.157, "b": 7.053, "c": 5.201}, "sites": [["Ca", "4e", 0.25, 0.5008, 0.2491], ["Pt", "2a", 0.25, 0.25, 0.7584], ["H", "4e", 0.25, 0.0174, 0.719], ["H", "4f", 0.4991, 0.25, 0.9919]], "relaxed_in": "r²SCAN", "starting_structure": "a calculated one from the Alexandria database"}, "ground_state": {"method": "r²SCAN", "program": "dft", "energy_above_hull_meV_per_atom": 16, "band_gap_eV": 1.16, "band_gap_with_spin_orbit_eV": 1.18, "magnetic_order": "none"}, "notes_on_the_results": {"notes": ["With 2% less and more volume (steps of 0.02 in ln V), and the shape and atoms relaxed, the pressure changes by +1.02 and −0.94 GPa, which is a bulk modulus of 49.0 GPa. Each 1% of volume changes a by 0.30%, b by 0.38% and c by 0.33%.", "The r²SCAN gap changes by −9 meV when squeezed and by +9 meV when stretched, so dE/d ln V is 0.45 eV and dE/dP is −9.1 meV per GPa.", "The least direct gap changes by −12 meV when squeezed and by +11 meV when stretched, so its dE/d ln V is 0.59 eV and its dE/dP is −12.0 meV per GPa.", "A slope of under 1 eV in the volume is within the method's error, so even its sign is unsure."]}, "run_times": {"this_property": ["r²SCAN relaxation in a fixed cell, 6 runs (14 atoms, 200 k-points): from 7 s (2 steps) to 19 s (4 steps) on 16 vCPUs (Intel Xeon), summing to 79 s.", "r²SCAN single point with band energies, 3 runs (14 atoms, bands at 44 k-points): from 14 s (54 k-points) to 15 s (72 k-points) on 4 vCPUs (Intel Xeon), summing to 44 s.", "Together these used 24 vCPU-minutes."]}}